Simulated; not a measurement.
{"formula": "PbP2O7", "space_group": "P2_1", "property": "band gap", "method": {"name": "HSE06, without phonons or spin–orbit coupling, but for the values that name the coupling", "program": "dft", "known_error": "In our tests on 150 semiconductors to which it gave 1 to 4 eV, HSE06 missed the measured gap by 0.3 eV on average, and was up to about 1 eV too narrow in ionic ones."}, "notes": ["The change that spin–orbit coupling makes to the gap is from HSE06 made self-consistent with it.", "Coordinates of k are in the reciprocal axes of the conventional cell."], "structure": {"cell": {"a": 4.979, "b": 8.343, "c": 7.301, "beta": 110.88}, "sites": [["Pb", "2a", 0.0096, 0, 0.2239], ["P", "2a", 0.3905, 0.8166, 0.985], ["P", "2a", 0.3877, 0.7278, 0.5961], ["O", "2a", 0.2191, 0.5737, 0.5892], ["O", "2a", 0.2565, 0.6568, 0.0038], ["O", "2a", 0.2424, 0.9616, 0.0319], ["O", "2a", 0.2919, 0.196, 0.3525], ["O", "2a", 0.2875, 0.3105, 0.8976], ["O", "2a", 0.2822, 0.8226, 0.4077], ["O", "2a", 0.3484, 0.8437, 0.7591]], "relaxed_in": "r²SCAN", "starting_structure": "a calculated one from the Open Quantum Materials Database"}, "values": {"band_gap_eV": 3.65, "gap_type": "direct", "valence_top_at": "Γ", "conduction_bottom_at": "Γ", "least_direct_gap_eV": 3.65, "band_gap_with_spin_orbit_eV": 3.67, "gap_type_with_spin_orbit": "indirect, but nearly direct", "least_direct_gap_with_spin_orbit_eV": 3.68}, "ground_state": {"method": "r²SCAN", "program": "dft", "energy_above_hull_meV_per_atom": 35, "band_gap_eV": 2.56, "band_gap_with_spin_orbit_eV": 2.58, "magnetic_order": "none"}, "notes_on_the_results": {"notes": ["The valence bands are as high at a point near k = (0.09, 0, −0.27), to within 0.01 eV."]}, "run_times": {"this_property": ["HSE06 single point with band energies, 2 runs (20 atoms): 23 s (12 k-points, bands at 1 k-point) and 64 s (40 k-points, bands at 7 k-points) on 16 vCPUs (Intel Xeon).", "HSE06+SOC single point with band energies (20 atoms, 12 k-points, bands at 1 k-point): 1.7 min on 16 vCPUs (Intel Xeon).", "Together these used 50 vCPU-minutes."]}}